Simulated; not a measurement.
{"formula": "Sr2IrAuAl4", "space_group": "Amm2", "property": "electric field gradients and quadrupole couplings", "method": {"name": "r²SCAN", "program": "dft", "known_error": "These runs use's own PAW data, which differ from the ground state's."}, "notes": ["The gradients are for atoms at rest. Vzz is the tensor's principal value of largest size. A coupling is the size of eQVzz/h, for the isotope's tabulated quadrupole moment Q (Stone, IAEA, INDC(NDS)-0833, 2021). A site's number counts its element's sites in the structure's order.", "Spin–orbit coupling is left out, which can move the gradients at and beside Ir and Au. In our tests it moved some heavy elements' by next to nothing, and Bi's in Bi₂Se₃ by over half."], "caution": "Some of these results are doubtful; see the notes after them.", "structure": {"cell": {"a": 7.4, "b": 4.238, "c": 11.562}, "sites": [["Sr", "2a", 0, 0, 0], ["Sr", "2b", 0.5, 0, 0.0981], ["Ir", "2a", 0, 0, 0.2667], ["Au", "2b", 0.5, 0, 0.825], ["Al", "4c", 0.1803, 0, 0.7282], ["Al", "4c", 0.301, 0, 0.3686]], "relaxed_in": "r²SCAN", "starting_structure": "a calculated one from the Open Quantum Materials Database"}, "values": {"sites": {"Sr1": {"Vzz_1e21_V_per_m2": -9.15, "asymmetry": 0.7, "isotope": "87Sr", "quadrupole_coupling_size_MHz": 67.5, "highest_NQR_line_MHz": 10.8}, "Sr2": {"Vzz_1e21_V_per_m2": -6.34, "asymmetry": 0.8, "isotope": "87Sr", "quadrupole_coupling_size_MHz": 46.7, "highest_NQR_line_MHz": 7.36}, "Ir": {"Vzz_1e21_V_per_m2": 22.2, "asymmetry": 0.04, "isotope": "191Ir", "quadrupole_coupling_size_MHz": 437, "highest_NQR_line_MHz": 219}, "Au": {"Vzz_1e21_V_per_m2": 15.8, "asymmetry": 0.52, "Vzz_axis": "along c", "isotope": "197Au", "quadrupole_coupling_size_MHz": 209, "highest_NQR_line_MHz": 109}, "Al1": {"Vzz_1e21_V_per_m2": 3.65, "asymmetry": 0.58, "isotope": "27Al", "quadrupole_coupling_size_MHz": 12.9, "highest_NQR_line_MHz": 3.67}, "Al2": {"Vzz_1e21_V_per_m2": 2.67, "asymmetry": 0.7, "isotope": "27Al", "quadrupole_coupling_size_MHz": 9.48, "highest_NQR_line_MHz": 2.64}}}, "ground_state": {"method": "r²SCAN", "program": "dft", "energy_above_hull_meV_per_atom": 32, "magnetic_order": "none"}, "notes_on_the_results": {"notes": ["By Löwdin's projections in the DFT code, Au's d orbitals hold 9.53 electrons, and dxy + dx²−y² − (dxz + dyz)/2 − dz² is −0.07, with z along the axis of Vzz. These counts move charge from anions to cations, so they compare only between sites with like neighbours, and to about 0.03 electron. A positive imbalance makes Vzz more positive, but uneven p orbitals, which aren't counted, often outweigh it.", "The gradient at Au is less sure than the known error says. Those of linear gold(I) were 11 to 38% too small, and those of square-planar gold(III) up to 1.9 mm/s off, most of all where the measured one is near zero.", "The gradient at Ir is less sure than the known error says.", "At Sr1, Sr2, Ir, Al1 and Al2, a coarser mesh of k-points may change the gradient by up to a quarter, or by 0.04 × 10²¹ V/m² where it is small.", "Where the asymmetry is near 1, Vzz's sign and axis say little."]}, "run_times": {"this_property": ["r²SCAN single point with electric field gradients (8 atoms, 2,240 k-points): 4.3 min on 4 vCPUs (Intel Xeon).", "r²SCAN single point with electric field gradients on a coarser k-mesh as a check (8 atoms, 1,120 k-points): 66 s on 4 vCPUs (Intel Xeon).", "r²SCAN single point (8 atoms, 540 k-points): 34 s on 4 vCPUs (AMD EPYC).", "Together these used 24 vCPU-minutes."]}}